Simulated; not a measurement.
{"material": "amorphous LaAlO₃", "defect": "Al vacancy", "method": "These results are calculated by density functional theory, in the hybrid HSE06 unless a key names another functional. The film is modelled by 6 periodic cells, with no surface, which were chosen from 8 for a low energy and a wide gap. First the learned potential PET-MAD-S 1.6 quenched them from the melt at about 60 K/ps, with springs to keep hot anions from pairing. r²SCAN then aged each by keeping whichever of over 100 local disturbances lowered it, and r²SCAN+rVV10 relaxed it to zero stress. Plain r²SCAN then relaxed its atoms once more. Each site is a random Al atom of a cell. The film only relaxes about the defect, and isn't melted or annealed with it. The search can move the defect by a bond or more, and to another place at each charge. Our plane-wave PAW DFT code relaxed each charge at fixed volume and spin, first in r²SCAN (500 eV) from distorted starts and from the neighbouring charges' structures, and then in HSE06 (450 eV) from the best of those, at the k-point (¼, ¼, ¼), with Γ too for the band edges. Spin–orbit coupling and zero-point motion are left out. Charged cells have Kumagai and Oba's correction, and vertical levels that of Gake et al., both in our own code, with the film's dielectric constants from perturbation theory in r²SCAN, at Γ in one to three of its cells.", "known_error": "In our tests, mostly on vacancies, H and main-group guests in oxides and nitrides, a site's thermodynamic level in HSE06 moved by 0.05 eV in VASP at the same structures (root mean square), by 0.2 in a cell four times as large, and by 0.2 with 60% more starts, which moved a mean of six sites by 0.1. Most hardly moved, and a few by 1 eV or more. Those starts moved HSE06's vertical levels by 0.4 eV, and formation energies in both HSE06 and r²SCAN by 0.2, apart from two sites in Si₃N₄. Where we compared them, HSE06's gaps of such cells lay from about 1.5 eV under measured ones (SiO₂ and AlN) to about 1 over (Nb₂O₅), so whether a level near an edge is in a real film's gap isn't settled.", "check_against_measurements": "In HSE06, eleven vertical levels in amorphous oxides were 0.9 eV from measured absorption, photoemission and detrapping energies (root mean square), which misses our bar of 0.6, though an absorption also has the attraction that these leave out. The error in a change was 1.2 eV, against 2.1 for predicting none. HSE06's thermodynamic levels in two silicate glasses failed against redox potentials in melts: under 80% of pairs were in order, and changes were worse than predicting none. A melt compensates each charge and these cells don't, and the errors follow the defect's charge, by about 1 eV for each unit.", "definitions": "A level is the Fermi level at which two relaxed charges are equal in energy, whatever barrier lies between them. A vertical level keeps the atoms of its first charge, and has no attraction between electron and hole. Each method's edges are its own highest filled and lowest empty levels of the same cell with nothing added. They can be tail states, and they and the film's own traps can lie on the miscoordinated atoms that a fast quench leaves. U is the level at which a charge gains an electron less that at which it loses one. It is given only at sites where every carrier is on or beside the defect, so its mean needn't be the difference of the mean levels. A carrier counts as spread if under about half of it lies in a sphere of 15 atoms' volume. So small a cell can't hold a shallow, hydrogen-like state. A state with no unpaired electron is spin-restricted. Each method has its own state of each charge, which is the lowest that it found, except that one with a spread carrier has to be 0.7 eV lower to count, and one with a carrier trapped elsewhere 0.5 eV. Charges that weren't tried can be lower, as the film itself can trap further carriers. A bond is any contact within 0.45 Å of the covalent radii's sum that no third atom bridges at over 80°. Formation energies have the Fermi level at the method's own valence edge, and exchange atoms with fcc Al. They leave out what the glass itself gained, where undoing the defect shows a gain. An atom's spin or share is that in its Voronoi cell.", "charges_tried": ["−1", "−2", "−3"], "site": "4 of 6", "place_angstrom": [9.24, 3.97, 4.76], "bonds_of_the_Al_that_was_there_in_r2scan": "O at 1.75, O at 1.75, O at 1.77, O at 1.78 Å", "the_host_cells_atoms_by_number_of_bonds_in_r2scan": {"Al": {"4": 18, "5": 3}, "La": {"5": 1, "6": 6, "7": 10, "8": 4}, "O": {"3": 24, "4": 37, "5": 2}}, "structure_before_relaxing_made_from_the_r2scan_host": {"lattice_angstrom": [[11.902, 0.351, 0.035], [0.346, 11.219, -0.423], [0.026, -0.409, 11.36]], "positions_angstrom": {"Al1": [9.3, 8.89, 8.03], "Al2": [11.75, 7.16, 7.25], "Al3": [11.86, 4.49, 6.2], "Al4": [4.35, 1.67, 6.8], "Al5": [8.43, 8.56, 0.82], "Al6": [2.98, 4.96, 9.39], "Al7": [7.0, 9.37, 9.69], "Al8": [3.85, 4.18, 2.3], "Al9": [6.9, 2.57, 5.66], "Al10": [3.5, 7.81, 3.26], "Al11": [11.81, 8.93, 9.89], "Al12": [4.44, 10.61, 8.64], "Al13": [4.52, 2.49, 10.44], "Al14": [7.47, 3.2, 0.11], "Al15": [6.92, 3.77, 2.6], "Al16": [11.14, 1.96, 3.05], "Al17": [2.06, 10.48, 10.51], "Al18": [3.44, 1.39, 0.8], "Al19": [4.9, 1.44, 3.65], "Al20": [9.99, 2.93, 9.36], "La21": [5.13, 9.78, 1.43], "La22": [1.77, 1.89, 4.65], "La23": [2.36, 7.33, 0.39], "La24": [8.06, 5.72, 7.54], "La25": [3.8, 4.68, 5.91], "La26": [9.76, 8.42, 4.97], "La27": [6.03, 10.13, 5.41], "La28": [9.62, 0.05, 11.1], "La29": [11.67, 9.86, 2.2], "La30": [1.97, 9.15, 6.77], "La31": [8.18, 0.57, 3.15], "La32": [9.5, 5.98, 2.02], "La33": [11.05, 5.88, 10.09], "La34": [6.25, 5.96, 11.46], "La35": [5.01, 7.25, 8.21], "La36": [10.38, 0.74, 6.16], "La37": [7.34, 1.38, 8.5], "La38": [1.22, 1.65, 8.37], "La39": [0.93, 6.02, 3.69], "La40": [6.2, 6.78, 4.0], "La41": [1.05, 3.59, 0.58], "O42": [6.67, 6.02, 9.24], "O43": [5.27, 9.36, 9.53], "O44": [6.36, 11.12, 3.05], "O45": [8.87, 2.27, 10.58], "O46": [7.46, 8.31, 5.11], "O47": [4.96, 0.54, 7.99], "O48": [7.23, 2.28, 1.58], "O49": [0.37, 2.91, 2.79], "O50": [3.19, 5.73, 7.82], "O51": [6.2, 2.88, 10.28], "O52": [7.64, 4.69, 0.99], "O53": [12.26, 10.57, 10.26], "O54": [4.11, 6.01, 10.33], "O55": [9.74, 10.0, 6.77], "O56": [2.66, 10.66, 8.82], "O57": [8.08, 4.72, 3.63], "O58": [3.86, 3.14, 0.79], "O59": [9.28, 10.05, 1.13], "O60": [11.23, 5.34, 0.81], "O61": [9.39, 4.5, 8.97], "O62": [1.52, 5.15, 10.35], "O63": [2.8, 2.41, 6.84], "O64": [12.05, 8.43, -0.02], "O65": [2.43, 5.17, 1.93], "O66": [9.97, 7.36, 7.38], "O67": [11.64, 3.03, 9.91], "O68": [3.3, 3.22, 9.47], "O69": [9.7, 1.56, 8.29], "O70": [3.51, 6.43, 4.32], "O71": [8.2, 3.64, 6.13], "O72": [6.38, 2.58, 3.97], "O73": [10.9, 7.7, 3.02], "O74": [7.8, 10.93, 9.62], "O75": [3.91, 0.74, 2.31], "O76": [11.94, 5.48, 7.62], "O77": [9.17, 7.18, 0.04], "O78": [2.93, 9.75, 0.13], "O79": [1.45, 4.36, 5.23], "O80": [5.48, 4.82, 2.44], "O81": [4.25, 0.88, 5.23], "O82": [11.83, 2.78, 6.47], "O83": [4.68, 8.94, 3.89], "O84": [0.63, 7.84, 8.44], "O85": [10.08, 10.42, 3.91], "O86": [5.85, 6.05, 6.28], "O87": [10.1, 9.11, 9.56], "O88": [4.31, 0.71, 10.6], "O89": [1.86, 8.15, 2.77], "O90": [4.45, 7.54, 1.73], "O91": [7.6, 8.51, 8.27], "O92": [3.75, 3.02, 3.64], "O93": [6.97, 8.97, -0.08], "O94": [0.71, -0.14, 6.87], "O95": [4.27, 9.36, 7.08], "O96": [5.56, 2.94, 6.74], "O97": [7.63, 7.64, 2.16], "O98": [1.78, 1.26, 0.33], "O99": [10.35, 1.06, 1.81], "O100": [12.06, 0.73, 3.94], "O101": [12.3, 7.82, 5.73], "O102": [7.41, 0.93, 6.06], "O103": [10.54, 5.09, 5.1], "O104": [9.74, 2.4, 4.11]}}, "gap_in_hse06_ev": 5.37, "gap_in_r2scan_ev": 4.31, "levels": [{"charges": "−1/−2", "above_valence_edge_in_hse06_ev": 2.22, "below_conduction_edge_in_hse06_ev": 3.16, "above_valence_edge_in_r2scan_ev": 1.03}, {"charges": "−2/−3", "above_valence_edge_in_hse06_ev": 1.64, "below_conduction_edge_in_hse06_ev": 3.73, "above_valence_edge_in_r2scan_ev": 0.95}, {"charges": "−1/−3", "above_valence_edge_in_hse06_ev": 1.93, "below_conduction_edge_in_hse06_ev": 3.44, "above_valence_edge_in_r2scan_ev": 0.99}], "vertical_levels": [{"from_charge": "−2", "to_charge": "−3", "above_valence_edge_in_hse06_ev": 3.41, "below_conduction_edge_in_hse06_ev": 1.97}, {"from_charge": "−3", "to_charge": "−2", "above_valence_edge_in_hse06_ev": 0.22, "below_conduction_edge_in_hse06_ev": 5.16}], "u_by_charge_in_hse06_ev": {"−2": -0.57}, "states_in_hse06": [{"charge": "−1", "unpaired_electrons": 0, "carriers": "on or beside the defect", "lowest_of_the_charges_tried_at_fermi_levels": "below 1.93 eV", "formation_energy_in_r2scan_ev": 10.89, "correction_included_in_hse06_ev": 0.16, "Al_atoms_that_moved_over_1.2_angstrom_and_may_have_moved_the_defect": 1, "new_bonds_between_anions": ["O55–O102 at 1.45 Å"], "other_minima": [{"uncorrected_energy_over_this_in_hse06_ev": 0.2, "unpaired_electrons": 0}, {"uncorrected_energy_over_this_in_hse06_ev": 0.6, "unpaired_electrons": 0}], "unpaired_electrons_tried_in_either_method": [0, 2], "starts": {"HSE06": 3, "r²SCAN": 29}, "largest_force_ev_per_angstrom": 0.029, "relaxed_positions_of_atoms_that_moved_over_0.15_angstrom": {"Al3": [11.81, 4.47, 6.05], "Al4": [4.28, 1.72, 6.63], "Al5": [8.53, 8.46, 1.0], "Al6": [3.45, 5.57, 9.44], "Al7": [7.09, 9.62, 9.86], "Al8": [3.78, 4.13, 2.13], "Al9": [6.62, 3.72, 5.39], "Al10": [3.2, 8.09, 3.71], "Al12": [4.63, 10.78, 8.59], "Al13": [4.69, 2.97, 10.17], "Al14": [7.6, 3.2, 0.2], "Al16": [11.04, 1.8, 3.14], "Al18": [3.71, 1.6, 0.38], "Al19": [4.88, 1.45, 3.46], "Al20": [10.12, 2.95, 9.6], "La21": [5.14, 9.82, 1.03], "La23": [2.52, 7.33, 0.61], "La24": [8.98, 5.12, 7.12], "La25": [3.57, 4.78, 6.29], "La26": [9.21, 8.4, 4.7], "La27": [5.57, 10.16, 5.27], "La30": [2.22, 8.98, 6.88], "La32": [9.53, 5.7, 2.36], "La33": [11.32, 5.9, 10.31], "La34": [7.05, 5.82, 10.62], "La35": [5.79, 7.31, 7.4], "La37": [7.37, 1.62, 8.3], "La38": [1.03, 1.38, 8.35], "La40": [5.98, 6.6, 3.69], "La41": [1.04, 3.44, 0.8], "O42": [7.24, 5.9, 8.44], "O43": [5.4, 9.95, 9.95], "O45": [9.12, 2.31, 10.88], "O46": [6.83, 8.16, 5.35], "O47": [5.11, 0.57, 7.66], "O49": [0.24, 2.77, 2.84], "O50": [3.55, 6.44, 7.88], "O51": [6.46, 3.16, 10.27], "O52": [7.72, 4.69, 1.13], "O53": [12.39, 10.56, 10.11], "O54": [4.6, 6.29, 10.6], "O55": [9.29, 10.11, 6.67], "O56": [2.83, 10.69, 8.8], "O57": [7.64, 4.7, 3.89], "O58": [3.82, 3.39, 0.45], "O60": [11.38, 5.41, 1.05], "O61": [9.51, 4.54, 9.28], "O62": [1.89, 5.45, 10.29], "O63": [2.66, 2.21, 6.94], "O66": [9.91, 7.6, 7.06], "O67": [11.8, 3.11, 10.07], "O68": [3.97, 3.96, 8.99], "O69": [9.85, 1.66, 8.43], "O70": [3.48, 6.56, 4.55], "O71": [7.9, 3.21, 6.54], "O73": [10.75, 7.67, 3.12], "O74": [7.96, 11.13, 9.65], "O75": [4.44, 0.87, 1.75], "O76": [11.6, 5.47, 7.52], "O77": [9.16, 7.04, 0.18], "O80": [5.37, 4.74, 2.36], "O81": [4.06, 0.97, 5.03], "O83": [3.41, 9.37, 4.86], "O84": [0.54, 7.67, 8.44], "O85": [9.93, 10.33, 3.94], "O86": [5.89, 5.4, 5.74], "O88": [4.38, 1.23, 10.09], "O89": [1.68, 8.08, 2.8], "O90": [4.44, 8.12, 2.44], "O91": [7.53, 8.68, 8.46], "O92": [3.53, 2.79, 3.23], "O93": [7.14, 8.92, -0.05], "O94": [0.48, -0.37, 7.08], "O95": [4.61, 9.37, 7.37], "O96": [5.28, 3.06, 6.43], "O97": [7.95, 7.71, 2.54], "O98": [2.01, 1.24, 0.23], "O99": [10.49, 0.9, 1.78], "O100": [12.03, 0.64, 4.06], "O101": [12.59, 7.76, 5.78], "O102": [7.92, -0.16, 6.72], "O103": [10.68, 5.35, 5.0], "O104": [9.6, 1.99, 4.11]}}, {"charge": "−2", "unpaired_electrons": 1, "carriers": "on or beside the defect", "formation_energy_in_r2scan_ev": 11.92, "correction_included_in_hse06_ev": 0.48, "Al_atoms_that_moved_over_1.2_angstrom_and_may_have_moved_the_defect": 1, "atoms_with_most_spin": [{"atom": "O102", "spin": 0.8, "from_where_the_vacancy_was_made_angstrom": 4.3, "bonds": "La at 2.41, La at 2.64, La at 2.64, La at 3.03 Å"}, {"atom": "O55", "spin": 0.19, "from_where_the_vacancy_was_made_angstrom": 5.5, "bonds": "Al at 1.76, La at 2.53, La at 2.56, La at 2.83 Å"}], "other_minima": [{"uncorrected_energy_over_this_in_hse06_ev": 0.5, "unpaired_electrons": 1, "carriers": "some trapped elsewhere in the film"}, {"uncorrected_energy_over_this_in_hse06_ev": 0.9, "unpaired_electrons": 1}, {"uncorrected_energy_over_this_in_hse06_ev": 1.05, "unpaired_electrons": 1}], "unpaired_electrons_tried_in_either_method": [1], "starts": {"HSE06": 7, "r²SCAN": 20}, "largest_force_ev_per_angstrom": 0.024, "relaxed_positions_of_atoms_that_moved_over_0.15_angstrom": {"Al1": [9.19, 9.01, 7.98], "Al2": [11.6, 7.19, 7.11], "Al3": [11.75, 4.47, 6.03], "Al4": [4.25, 1.72, 6.6], "Al5": [8.47, 8.45, 1.03], "Al6": [3.45, 5.57, 9.45], "Al7": [7.07, 9.58, 9.85], "Al8": [3.78, 4.13, 2.07], "Al9": [6.57, 3.72, 5.36], "Al10": [3.15, 8.09, 3.71], "Al12": [4.6, 10.77, 8.55], "Al13": [4.74, 2.95, 10.12], "Al14": [7.62, 3.13, 0.19], "Al16": [11.06, 1.78, 3.13], "Al18": [3.65, 1.62, 0.31], "Al19": [4.81, 1.45, 3.4], "Al20": [10.09, 2.97, 9.63], "La21": [5.1, 9.84, 1.0], "La23": [2.49, 7.34, 0.6], "La24": [8.89, 5.07, 7.19], "La25": [3.54, 4.81, 6.3], "La26": [9.15, 8.48, 4.76], "La27": [5.49, 10.16, 5.18], "La29": [11.57, 9.76, 2.3], "La30": [2.19, 8.96, 6.89], "La31": [8.05, 0.58, 3.25], "La32": [9.5, 5.69, 2.44], "La33": [11.26, 5.91, 10.35], "La34": [7.04, 5.75, 10.65], "La35": [5.78, 7.34, 7.4], "La37": [7.55, 1.2, 8.01], "La38": [0.99, 1.39, 8.36], "La39": [0.78, 6.03, 3.76], "La40": [5.94, 6.59, 3.69], "La41": [1.02, 3.47, 0.78], "O42": [7.19, 5.91, 8.47], "O43": [5.37, 9.92, 9.91], "O44": [6.12, 11.01, 2.99], "O45": [9.19, 2.26, 10.95], "O46": [6.78, 8.18, 5.32], "O47": [5.08, 0.55, 7.62], "O49": [0.25, 2.76, 2.81], "O50": [3.53, 6.47, 7.91], "O51": [6.47, 3.16, 10.3], "O52": [7.76, 4.62, 1.15], "O53": [12.34, 10.55, 10.07], "O54": [4.57, 6.28, 10.64], "O55": [9.24, 10.37, 6.86], "O56": [2.8, 10.67, 8.78], "O57": [7.58, 4.67, 3.9], "O58": [3.8, 3.4, 0.39], "O60": [11.38, 5.47, 1.11], "O61": [9.43, 4.56, 9.38], "O62": [1.87, 5.45, 10.29], "O63": [2.63, 2.19, 6.96], "O66": [9.85, 7.64, 7.02], "O67": [11.78, 3.2, 10.06], "O68": [4.0, 3.98, 8.97], "O69": [9.89, 1.74, 8.4], "O70": [3.47, 6.57, 4.55], "O71": [7.82, 3.2, 6.54], "O72": [6.21, 2.54, 3.9], "O73": [10.68, 7.67, 3.17], "O74": [7.93, 11.1, 9.66], "O75": [4.36, 0.89, 1.68], "O76": [11.48, 5.46, 7.49], "O77": [9.12, 7.03, 0.22], "O80": [5.37, 4.72, 2.31], "O81": [4.01, 0.98, 4.98], "O83": [3.29, 9.38, 4.84], "O84": [0.49, 7.65, 8.43], "O86": [5.89, 5.43, 5.75], "O88": [4.35, 1.22, 10.03], "O89": [1.65, 8.04, 2.78], "O90": [4.41, 8.14, 2.46], "O91": [7.52, 8.69, 8.42], "O92": [3.49, 2.8, 3.17], "O93": [7.1, 8.9, -0.06], "O94": [0.48, -0.38, 7.09], "O95": [4.57, 9.37, 7.33], "O96": [5.17, 3.11, 6.3], "O97": [7.89, 7.69, 2.57], "O98": [1.95, 1.27, 0.15], "O99": [10.58, 0.81, 1.79], "O100": [12.06, 0.64, 4.08], "O101": [12.56, 7.72, 5.78], "O102": [7.45, 0.22, 5.8], "O103": [10.65, 5.3, 4.93], "O104": [9.63, 2.0, 4.1]}}, {"charge": "−3", "unpaired_electrons": 0, "lowest_of_the_charges_tried_at_fermi_levels": "above 1.93 eV", "formation_energy_in_r2scan_ev": 12.87, "correction_included_in_hse06_ev": 1.02, "Al_atoms_that_moved_over_1.2_angstrom_and_may_have_moved_the_defect": 1, "other_minima": [{"uncorrected_energy_over_this_in_hse06_ev": 0.3, "unpaired_electrons": 0}, {"uncorrected_energy_over_this_in_hse06_ev": 0.44, "unpaired_electrons": 0}], "unpaired_electrons_tried_in_either_method": [0], "starts": {"HSE06": 3, "r²SCAN": 14}, "largest_force_ev_per_angstrom": 0.027, "relaxed_positions_of_atoms_that_moved_over_0.15_angstrom": {"Al2": [11.63, 7.15, 7.12], "Al3": [11.79, 4.46, 6.02], "Al4": [4.28, 1.74, 6.55], "Al5": [8.46, 8.49, 1.02], "Al6": [3.47, 5.62, 9.44], "Al7": [7.1, 9.61, 9.79], "Al8": [3.79, 4.16, 2.02], "Al9": [6.57, 3.74, 5.31], "Al10": [3.15, 8.11, 3.7], "Al12": [4.62, 10.8, 8.5], "Al13": [4.76, 2.99, 10.08], "Al14": [7.65, 3.14, 0.16], "Al16": [11.1, 1.76, 3.1], "Al18": [3.63, 1.66, 0.23], "Al19": [4.79, 1.47, 3.32], "Al20": [10.09, 2.96, 9.61], "La21": [5.11, 9.86, 0.95], "La23": [2.5, 7.36, 0.6], "La24": [8.9, 5.02, 7.19], "La25": [3.55, 4.85, 6.29], "La26": [9.11, 8.65, 4.88], "La27": [5.54, 10.2, 5.11], "La29": [11.56, 9.76, 2.31], "La30": [2.24, 8.96, 6.88], "La31": [7.98, 0.62, 3.4], "La32": [9.48, 5.76, 2.49], "La33": [11.24, 5.92, 10.38], "La34": [7.06, 5.75, 10.64], "La35": [5.82, 7.37, 7.37], "La36": [10.55, 0.71, 6.03], "La37": [7.62, 0.99, 7.73], "La38": [1.04, 1.43, 8.36], "La39": [0.76, 6.04, 3.76], "La40": [5.94, 6.62, 3.66], "La41": [1.01, 3.49, 0.78], "O42": [7.22, 5.93, 8.46], "O43": [5.41, 9.96, 9.85], "O44": [6.05, 11.02, 2.88], "O45": [9.22, 2.24, 10.93], "O46": [6.77, 8.18, 5.31], "O47": [5.09, 0.57, 7.57], "O49": [0.28, 2.76, 2.8], "O50": [3.54, 6.53, 7.9], "O51": [6.47, 3.24, 10.35], "O52": [7.81, 4.62, 1.14], "O53": [12.35, 10.55, 10.03], "O54": [4.59, 6.33, 10.62], "O55": [9.53, 10.25, 6.91], "O56": [2.83, 10.68, 8.76], "O57": [7.57, 4.68, 3.87], "O58": [3.78, 3.44, 0.34], "O60": [11.39, 5.5, 1.16], "O61": [9.43, 4.57, 9.4], "O62": [1.89, 5.48, 10.27], "O63": [2.67, 2.22, 6.95], "O66": [9.87, 7.55, 7.06], "O67": [11.78, 3.23, 10.06], "O68": [4.03, 4.04, 8.94], "O69": [9.92, 1.81, 8.31], "O70": [3.49, 6.59, 4.53], "O71": [7.82, 3.19, 6.46], "O72": [6.18, 2.57, 3.85], "O73": [10.64, 7.7, 3.26], "O74": [7.97, 11.1, 9.58], "O75": [4.33, 0.92, 1.6], "O76": [11.53, 5.42, 7.5], "O77": [9.14, 7.06, 0.23], "O80": [5.38, 4.75, 2.24], "O81": [4.01, 1.02, 4.93], "O83": [3.26, 9.4, 4.83], "O84": [0.48, 7.64, 8.44], "O86": [5.9, 5.46, 5.73], "O88": [4.35, 1.27, 9.97], "O89": [1.64, 8.05, 2.78], "O90": [4.4, 8.18, 2.43], "O91": [7.58, 8.73, 8.35], "O92": [3.49, 2.83, 3.11], "O93": [7.13, 8.94, -0.12], "O94": [0.59, -0.34, 7.07], "O95": [4.6, 9.38, 7.29], "O96": [5.15, 3.15, 6.25], "O97": [7.83, 7.72, 2.52], "O98": [1.93, 1.31, 0.06], "O99": [10.73, 0.8, 1.73], "O100": [12.11, 0.65, 4.07], "O101": [12.6, 7.69, 5.8], "O102": [7.32, 0.09, 5.65], "O103": [10.67, 5.27, 4.92], "O104": [9.68, 2.0, 4.07]}}]}